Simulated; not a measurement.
{"formula": "SrCaRu2Si4", "space_group": "Pm", "property": "orbital make-up of the electronic states", "method": {"name": "r²SCAN, with Löwdin's projections of the states", "program": "our DFT code", "known_error": "In our tests on 61 crystals, our DFT code and VASP agreed within 0.05 eV on a centre and 1 point on a share nine times in ten, but another choice of orbitals often changes a share by 10 to 60% of itself, and typically moves a centre by 0.1 eV, or by 0.3 for an early metal's d and 0.7 for a metal's p."}, "notes": ["Our DFT code projects the states on free atoms' orbitals, made orthogonal by Löwdin's method, and our own script averages over energy, so counts and shares are approximate.", "A shell's centre is the mean energy of the middle 80% of its filled states, over all its element's atoms, and its marks are the means around their 10% and 90% points. Its count includes its share of the bonds, so a formally empty shell has one too.", "Energies are from the Fermi level, and states are counted down to −12 eV, or −17 for Si 3p. A shell may have gaps between its marks, so its centre is a mean and needn't be a level. Weight in a distant band can pull a mark far out, and the centre too.", "Densities of states are of both spins, and are converged to about 5%, except beside narrow peaks and in dips. Those at the Fermi level are averaged over about 0.1 eV, so beside a steep edge they take in its tail.", "The rest of the states lies in shells that aren't named, such as most elements' outer s, or in no orbital, as between the atoms. Most metals' empty p shells aren't projected on, so their neighbours' counts and shares take in part of that weight.", "The empty d shells of Sr and Ca are projected on for the shares, and not for the counts.", "The d shells of Sr and Ca are wide enough to take in part of the neighbours' states, so their weight at the Fermi level can be too high."], "structure": {"cell": {"a": 4.582, "b": 3.994, "c": 8.355, "beta": 102.56}, "sites": [["Sr", "1a", 0, 0, 0], ["Ca", "1b", 0.1582, 0.5, 0.3949], ["Ru", "1a", 0.6969, 0, 0.5796], ["Ru", "1b", 0.456, 0.5, 0.8048], ["Si", "1a", 0.2458, 0, 0.6822], ["Si", "1a", 0.6101, 0, 0.2886], ["Si", "1b", 0.5477, 0.5, 0.1068], ["Si", "1b", 0.9075, 0.5, 0.6997]], "relaxed_in": "r²SCAN", "starting_structure": "a calculated one from the Open Quantum Materials Database"}, "values": {"filled_shells": {"Ru 4d": {"electrons_per_atom": 7.7, "centre_eV": -2.59, "lower_mark_eV": -5.2, "upper_mark_eV": -0.7}, "Si 3p": {"electrons_per_atom": 3.0, "centre_eV": -3.27, "lower_mark_eV": -6.8, "upper_mark_eV": -0.9}}, "states_at_the_fermi_level_per_eV_per_atom": 0.38, "mean_states_per_eV_per_atom_in_ranges_from_the_fermi_level": {"−1.5 to 0 eV": 0.54, "−0.3 to 0 eV": 0.44, "0 to 0.3 eV": 0.37, "0 to 1.5 eV": 0.32}, "shares_at_the_fermi_level_percent": {"Ru 4d": 38, "Si 3p": 29, "Sr 4d": 12, "Ca 3d": 10, "the rest": 11}, "states_at_the_fermi_level_per_eV_per_atom_of_its_element": {"Sr 4d": 0.35, "Ca 3d": 0.3, "Ru 4d": 0.58, "Si 3p": 0.22}}, "ground_state": {"method": "r²SCAN", "program": "our DFT code", "energy_above_hull_meV_per_atom": 11, "magnetic_order": "none"}, "notes_on_the_results": {"notes": ["Within 1.5 eV of the Fermi level the density of states, per eV and atom and averaged over about 0.1 eV, is highest (0.68) at the lower end of that range. Within 1.5 eV of the Fermi level it is lowest (0.24) at +1.15 eV."]}, "run_times": {"this_property": ["Our DFT code, r²SCAN single point with density of states, 2 runs (8 atoms, 360 k-points, 2,040-point k-mesh for the density of states): 33 to 35 s each on 16 vCPUs (AMD EPYC).", "Of these, the runs added for the analysis of the shells (methods run: r²SCAN) used 9.3 vCPU-minutes.", "Of these, the runs added for the analysis of the Fermi level (methods run: r²SCAN) used 8.8 vCPU-minutes.", "A calculation may also rest on runs that weren't added for it."]}}